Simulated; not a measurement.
{"formula": "Cu3AuSn", "space_group": "P2_13", "property": "electric field gradients and quadrupole couplings", "method": {"name": "r²SCAN", "program": "dft", "known_error": "These runs use's own PAW data, which differ from the ground state's."}, "notes": ["The gradients are for atoms at rest. Vzz is the tensor's principal value of largest size. A coupling is the size of eQVzz/h, for the isotope's tabulated quadrupole moment Q (Stone, IAEA, INDC(NDS)-0833, 2021).", "Spin–orbit coupling is left out, which can move the gradients at and beside Au and Sn. In our tests it moved some heavy elements' by next to nothing, and Bi's in Bi₂Se₃ by over half."], "caution": "Some of these results are doubtful; see the notes after them.", "structure": {"cell": {"a": 6.791}, "sites": [["Cu", "12b", 0.1085, 0.119, 0.8536], ["Au", "4a", 0.5148, 0.5148, 0.5148], ["Sn", "4a", 0.2535, 0.2535, 0.2535]], "relaxed_in": "r²SCAN", "starting_structure": "a calculated one from the Materials Project"}, "values": {"sites": {"Cu": {"Vzz_1e21_V_per_m2": -1.3, "asymmetry": 0.65, "isotope": "63Cu", "quadrupole_coupling_size_MHz": 6.89, "highest_NQR_line_MHz": 3.68}, "Au": {"Vzz_1e21_V_per_m2": -1.64, "asymmetry": 0.0, "Vzz_axis": "along ⟨111⟩", "isotope": "197Au", "quadrupole_coupling_size_MHz": 21.6, "highest_NQR_line_MHz": 10.8}, "Sn": {"Vzz_1e21_V_per_m2": 7.84, "asymmetry": 0.0}}}, "ground_state": {"method": "r²SCAN", "program": "dft", "energy_above_hull_meV_per_atom": 176, "magnetic_order": "none"}, "notes_on_the_results": {"notes": ["Among the atoms of Au, Vzz lies along 4 different directions.", "By Löwdin's projections in the DFT code, Au's d orbitals hold 9.69 electrons, and dxy + dx²−y² − (dxz + dyz)/2 − dz² is −0.01, with z along the axis of Vzz. These counts move charge from anions to cations, so they compare only between sites with like neighbours, and to about 0.03 electron. A positive imbalance makes Vzz more positive, but uneven p orbitals, which aren't counted, often outweigh it.", "The gradient at Au is less sure than the known error says. Those of linear gold(I) were 11 to 38% too small, and those of square-planar gold(III) up to 1.9 mm/s off, most of all where the measured one is near zero.", "At Cu and Sn, a coarser mesh of k-points may change the gradient by up to a quarter, or by 0.04 × 10²¹ V/m² where it is small."]}, "run_times": {"this_property": ["r²SCAN single point with electric field gradients (20 atoms, 686 k-points): 2.5 min on 4 vCPUs (Intel Xeon).", "r²SCAN single point with electric field gradients on a coarser k-mesh as a check (20 atoms, 250 k-points): 36 s on 4 vCPUs (Intel Xeon).", "r²SCAN single point (20 atoms, 250 k-points): 76 s on 4 vCPUs (AMD EPYC).", "Together these used 18 vCPU-minutes."]}}